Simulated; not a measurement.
{"formula": "CsLiOs2O8", "space_group": "C2/m", "property": "Mössbauer parameters", "of": {"nucleus": "189Os"}, "method": {"name": "r²SCAN", "program": "dft", "known_error": "These runs use the DFT code's usual PAW data, as the ground state did."}, "notes": ["The parameters are for atoms at rest. Velocities are for the γ ray of 36.2 keV. The coupling is eQVzz, for the ground level's tabulated quadrupole moment Q of +860 mb (Stone, IAEA, INDC(NDS)-0833, 2021).", "The hyperfine field rests on the calculated magnetic order, leaves out its orbital and dipolar parts, which can be as large, and isn't given as a value. It has hardly been tested at this nucleus, and may be several times off.", "The isomer shift is against a source of ¹⁸⁹Ir, from the density at the nucleus by a straight line that is fitted to the measured shifts of 5 sites. So few sites, none of them in an alloy, make the known error itself unsure, and three of them are complex ions, which we calculated in salts of our own choice. We haven't compared this nucleus's calculated couplings with measured ones.", "Spin–orbit coupling is left out, which can move the gradients at and beside Os. In our tests it moved some heavy elements' by next to nothing, and Bi's in Bi₂Se₃ by over half.", "The gradients are those of the magnetic state, whose order, uneven filling of the orbitals or slight distortion can give a site a gradient or an asymmetry that the structure's symmetry forbids.", "The gradient at Os depends on how its open d shell is filled, which spin–orbit coupling, left out here, can change. In our tests on four salts of Fe with nearly degenerate d orbitals, the splittings were mostly 1.6 to 3 times too large.", "The remaining notes are on the crystal's structure and ground state.", "r²SCAN can choose the wrong magnetic order, or give one to a crystal that really has none."], "caution": "The crystal's structure or ground state is in some doubt; see the notes after the results.", "structure": {"cell": {"a": 8.433, "b": 5.96, "c": 8.622, "beta": 96.85}, "sites": [["Cs", "2a", 0, 0, 0], ["Li", "2c", 0, 0, 0.5], ["Os", "4i", 0.3879, 0, 0.6919], ["O", "4i", 0.2446, 0, 0.5309], ["O", "4i", 0.3353, 0, 0.8814], ["O", "8j", 0.007, 0.2494, 0.3198]], "relaxed_in": "r²SCAN", "starting_structure": "a calculated one from the Alexandria database"}, "values": {"sites": {"Os": {"isomer_shift_mm_per_s": -2.77, "quadrupole_coupling_mm_per_s": -6.98, "Vzz_1e21_V_per_m2": -9.8, "asymmetry": 0.45, "Vzz_axis": "along a", "contact_hyperfine_field_T": null}}}, "ground_state": {"method": "r²SCAN", "program": "dft", "energy_above_hull_meV_per_atom": 26, "magnetic_order": "antiferromagnetic"}, "notes_on_the_results": {"notes": ["At Os the calculation gives a contact hyperfine field of size 11.7 T.", "By Löwdin's projections in the DFT code, Os's d orbitals hold 5.54 electrons, and dxy + dx²−y² − (dxz + dyz)/2 − dz² is −0.36, with z along the axis of Vzz. These counts move charge from anions to cations, so they compare only between sites with like neighbours, and to about 0.03 electron. A positive imbalance makes Vzz more positive, but uneven p orbitals, which aren't counted, often outweigh it.", "The remaining notes are on the crystal's structure and ground state.", "In r²SCAN, a gap as narrow as this crystal's is often half the real one, or less."]}, "run_times": {"this_property": ["r²SCAN single point with electric field gradients (24 atoms, 120 k-points, spin-polarised): 54 s on 16 vCPUs (Intel Xeon).", "r²SCAN single point (24 atoms, 120 k-points, spin-polarised): 47 s on 16 vCPUs (AMD EPYC).", "Together these used 27 vCPU-minutes."]}}